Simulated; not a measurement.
{"formula": "Zn2GaSbO6", "space_group": "R3", "property": "elastic stiffness", "method": {"name": "r²SCAN, from the stresses under strains of about 1% with the atoms relaxed, at 0 K", "program": "dft", "known_error": "In our tests of r²SCAN on semiconductors and insulators without moments, the bulk modulus was typically 6% from the measured one (167 crystals), and the shear modulus 4%, mostly too high (57)."}, "notes": ["The constants are the independent ones, in Voigt's notation, with x along a and y in the plane of a and b.", "The first three moduli are a polycrystal's, as Hill's means of Reuss's and Voigt's bounds, and they give the sound speeds and the Debye temperature. The hydrostatic bulk modulus is a single crystal's, in the limit of zero pressure. The minimum conductivity is Cahill's estimate of what vibrations alone would carry in the same solid fully disordered, at high temperature, and isn't the crystal's.", "An elastically stable crystal can still have unstable vibrations.", "The values leave out spin–orbit coupling.", "The remaining notes are on the crystal's structure and ground state.", "The gap of an oxide of Zn, Cd, In or tetravalent Sn in r²SCAN is often half the real one."], "values": {"bulk_modulus_GPa": 204, "shear_modulus_GPa": 87.3, "young_modulus_GPa": 229, "poisson_ratio": 0.31, "elastically_stable": true, "elastic_constants_GPa": {"C11": 358, "C12": 168, "C13": 127, "C33": 297, "C44": 76.5, "C14": 8.7, "C15": 10.5}, "density_g_per_cm3": 6.66, "hydrostatic_bulk_modulus_GPa": 202, "bulk_modulus_bounds_GPa": [202, 206], "shear_modulus_bounds_GPa": [85.6, 89.0], "universal_anisotropy_index": 0.22, "bulk_over_shear_modulus": 2.34, "young_moduli_along_x_y_z_GPa": [257, 257, 235], "linear_compressibilities_along_x_y_z_per_TPa": [1.37, 1.37, 2.2], "longitudinal_sound_speed_km_per_s": 6.94, "transverse_sound_speed_km_per_s": 3.62, "mean_sound_speed_km_per_s": 4.05, "debye_temperature_K": 552, "minimum_lattice_thermal_conductivity_W_per_m_K": 1.7}, "structure": {"cell": {"a": 5.153, "c": 13.606}, "sites": [["Zn", "3a", 0, 0, 0], ["Zn", "3a", 0, 0, 0.4988], ["Ga", "3a", 0, 0, 0.2207], ["Sb", "3a", 0, 0, 0.7173], ["O", "9b", 0.0441, 0.3502, 0.7903], ["O", "9b", 0.0438, 0.6926, 0.2902]], "relaxed_in": "r²SCAN", "starting_structure": "a calculated one from the Alexandria database"}, "ground_state": {"method": "r²SCAN", "program": "dft", "energy_above_hull_meV_per_atom": 42, "magnetic_order": "none"}, "run_times": {"this_property": ["r²SCAN relaxation in a fixed cell for the elastic constants, 5 runs (10 atoms, 6×6×6 k-mesh): from 8 s (2 steps) to 23 s (5 steps) on 16 vCPUs (AMD EPYC), summing to 80 s."]}}